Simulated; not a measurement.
{"formula": "Ti3MoMn", "space_group": "Cmcm", "property": "plasma frequency and Fermi velocity", "method": {"name": "r²SCAN", "program": "The DFT code and BoltzTraP2 26.3.1", "known_error": "In our tests on 28 metals, its plasma frequencies missed the measured ones by 13% in the median and were mostly too high, most of all in the magnets Fe and FeSn, at 1.7 and 2.6 times the measured."}, "notes": ["BoltzTraP2 interpolated the bands from 3652 irreducible k-points. The sums over the Fermi surface are at 300 K, without spin–orbit coupling, averaged over magnetic domains. The plasma frequency is Drude's, unscreened. All electrons are taken to have one mean free path λ, which isn't calculated. Correlations that make electrons heavier are left out.", "These are the figures of the magnetic order that is given, and can change much with that order.", "The remaining notes are on the crystal's structure and ground state.", "r²SCAN can give a metal moments that are too large, or that the real one lacks, and can choose the wrong order."], "caution": "The crystal's structure or ground state is in some doubt; see the notes after the results.", "structure": {"cell": {"a": 4.483, "b": 15.963, "c": 4.424}, "sites": [["Ti", "4c", 0, 0.0529, 0.25], ["Ti", "4c", 0, 0.2506, 0.25], ["Ti", "4c", 0, 0.4425, 0.25], ["Mo", "4c", 0, 0.6517, 0.25], ["Mn", "4c", 0, 0.8493, 0.25]], "relaxed_in": "r²SCAN", "starting_structure": "a calculated one from the Alexandria database"}, "values": {"plasma_frequency_eV": 2.03, "rms_fermi_velocity_1e5_m_per_s": 1.52, "resistivity_times_mean_free_path_1e-16_ohm_m2": 20.2, "lowest_plasma_frequency_eV": 1.7, "highest_plasma_frequency_eV": 2.24, "resistivity_times_mean_free_path_along_best_axis_1e-16_ohm_m2": 17.3, "resistivity_times_mean_free_path_along_worst_axis_1e-16_ohm_m2": 26.2}, "ground_state": {"method": "r²SCAN", "program": "dft", "energy_above_hull_meV_per_atom": 30, "magnetic_order": "antiferromagnetic"}, "notes_on_the_results": {"notes": ["The plasma frequency is 2.24 eV along c, 2.12 along a and 1.70 along b, with a root mean square of 2.03. On their own k-mesh, these sums have 1.09 states per eV and atom at the Fermi level.", "The resistivity times λ is 17.3 × 10⁻¹⁶ Ω m² along c, 18.9 along a and 26.2 along b, with a harmonic mean of 20.2.", "The remaining notes are on the crystal's structure and ground state.", "A non-collinear magnetic order, of which none was calculated, is likely to be lower.", "In its magnetic order, a distortion strains the crystal by up to 0.2% and shifts atoms by up to 0.02 Å, which is averaged out in the structure that is given."]}, "run_times": {"this_property": ["r²SCAN single point with band energies, 22 runs (20 atoms, 294 k-points, spin-polarised): from 69 s (bands at 248 k-points) to 5.7 min (bands at 320 k-points) on 16 vCPUs, summing to 62 min.", "BoltzTraP2, band interpolation and Boltzmann transport, 4 runs (20 atoms, 30 bands): from 8 s (77 irreducible k-points) to 24 s (1,335 irreducible k-points) on 4 vCPUs (AMD EPYC), summing to 51 s.", "BoltzTraP2, band interpolation and Boltzmann transport (20 atoms, 30 bands, 3,652 irreducible k-points): 50 s on 32 vCPUs (AMD EPYC).", "Together these used 17 vCPU-hours."]}}